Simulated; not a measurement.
{"formula": "Zr5Pb3Se", "space_group": "P6_3/mcm", "property": "Raman spectrum", "method": {"name": "harmonic modes at Γ, from force constants by perturbation theory in r²SCAN", "program": "The DFT code, with our own scripts for the modes and their symmetries", "known_error": "In our tests on 8 metals, half of 23 measured Raman lines were met within 2.1%, but three were 13 to 15% off."}, "notes": ["Only a few kinds of bond are examined in naming a mode's motion, so it may also stretch others.", "The lines' areas aren't calculated.", "The k-points can move a metal's low modes far: in our tests a denser mesh raised one by half in one metal, and made a large imaginary one real in another.", "The vibrations are calculated without spin–orbit coupling, which can shift them with such heavy atoms."], "caution": "Some of these results are doubtful; see the notes after them.", "structure": {"cell": {"a": 8.714, "c": 6.119}, "sites": [["Zr", "4d", "1/3", "2/3", 0], ["Zr", "6g", 0.261, 0, 0.25], ["Pb", "6g", 0.605, 0, 0.25], ["Se", "2b", 0, 0, 0]], "relaxed_in": "r²SCAN", "starting_structure": "a calculated one from the Open Quantum Materials Database"}, "values": {"lines_allowed_by_symmetry": 10, "strongest_line_cm-1": null, "strongest_line_percent_of_area": null, "strongest_line_efficiency_1e-9_per_cm_per_sr": null, "total_efficiency_1e-9_per_cm_per_sr": null, "lines": [{"frequency_cm-1": 72, "symmetry": "E1g", "kinetic_energy_and_motion": "Pb 80%, Zr 20%"}, {"frequency_cm-1": 79, "symmetry": "E2g", "kinetic_energy_and_motion": "Pb 72%, Zr 28%"}, {"frequency_cm-1": 101, "symmetry": "A1g", "kinetic_energy_and_motion": "Pb 87%"}, {"frequency_cm-1": 105, "symmetry": "E2g", "kinetic_energy_and_motion": "Pb 85%"}, {"frequency_cm-1": 130, "symmetry": "E1g", "kinetic_energy_and_motion": "Zr 91%"}, {"frequency_cm-1": 157, "symmetry": "E2g", "kinetic_energy_and_motion": "Zr 93%"}, {"frequency_cm-1": 165, "symmetry": "E2g", "kinetic_energy_and_motion": "Zr 86%"}, {"frequency_cm-1": 180, "symmetry": "E1g", "kinetic_energy_and_motion": "Zr 89%"}, {"frequency_cm-1": 182, "symmetry": "E2g", "kinetic_energy_and_motion": "Zr 78%, Pb 22%"}, {"frequency_cm-1": 196, "symmetry": "A1g", "kinetic_energy_and_motion": "Zr 87%; stretches Zr–Se"}], "optical_modes_by_where_symmetry_allows_them": {"Raman": "2A1g + 3E1g + 5E2g", "infrared": "3A2u + 5E1u", "neither Raman nor infrared": "3A2g + B1g + 4B1u + 2B2g + 2B2u + 4E2u"}}, "ground_state": {"method": "r²SCAN", "program": "dft", "energy_above_hull_meV_per_atom": 0, "magnetic_order": "none"}, "notes_on_the_results": {"notes": ["In r²SCAN the crystal has no gap, so any laser would be in resonance.", "A separate calculation of its harmonic spectrum, by frozen waves, found no imaginary mode at its own wavevectors."]}, "run_times": {"this_property": ["r²SCAN DFPT Γ-point phonons with their ground state (18 atoms, 288 k-points): 17 min on 16 vCPUs (AMD EPYC)."]}}